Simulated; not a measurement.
{"formula": "Bi3In5O12", "space_group": "Ia-3d", "property": "orbital make-up of the electronic states", "method": {"name": "r²SCAN, with Löwdin's projections of the states", "program": "our DFT code", "known_error": "In our tests on 61 crystals, our DFT code and VASP agreed within 0.05 eV on a centre and 1 point on a share nine times in ten, but another choice of orbitals often changes a share by 10 to 60% of itself, and typically moves a centre by 0.1 eV, or by 0.3 for an early metal's d and 0.7 for a metal's p."}, "notes": ["Our DFT code projects the states on free atoms' orbitals, made orthogonal by Löwdin's method, and our own script averages over energy, so counts and shares are approximate.", "A shell's centre is the mean energy of the middle 80% of its filled states, over all its element's atoms, and its marks are the means around their 10% and 90% points. Its count includes its share of the bonds, so a formally empty shell has one too.", "What a shell has below the lowest energy that is counted, as in the 2s bands of N, O and F, is left out, so its count can be short.", "Energies are from the valence-band top, and states are counted down to −12 eV, or −17 for Bi 6s and In 5s. A shell may have gaps between its marks, so its centre is a mean and needn't be a level. Weight in a distant band can pull a mark far out, and the centre too.", "The shares of the highest filled and the lowest empty state are means over any states that are degenerate with them. Those within 0.3 eV can differ, since a flatter band nearby can outweigh that state.", "The rest of the states lies in shells that aren't named, such as most elements' outer s, or in no orbital, as between the atoms.", "These states are calculated without spin–orbit coupling, which would split Bi 6p and In 5p.", "The remaining notes are on the crystal's structure and ground state.", "With spin–orbit coupling a gap in r²SCAN is usually too narrow, so it needn't be nearer the real one than the gap without."], "caution": "The crystal's structure or ground state is in some doubt; see the notes after the results.", "structure": {"cell": {"a": 13.242}, "sites": [["Bi", "24c", 0.125, 0, 0.25], ["In", "16a", 0, 0, 0], ["In", "24d", 0.375, 0, 0.25], ["O", "96h", 0.0239, 0.0609, 0.6504]], "relaxed_in": "r²SCAN", "starting_structure": "a calculated one from the Alexandria database"}, "values": {"filled_shells": {"Bi 6s": {"electrons_per_atom": 1.8, "centre_eV": -8.29, "lower_mark_eV": -9.5, "upper_mark_eV": -0.5}, "Bi 6p": {"electrons_per_atom": 1.3, "centre_eV": -3.39, "lower_mark_eV": -4.4, "upper_mark_eV": -2.0}, "In 5s": {"electrons_per_atom": 0.6, "centre_eV": -4.85, "lower_mark_eV": -5.9, "upper_mark_eV": -3.2}, "In 5p": {"electrons_per_atom": 0.7, "centre_eV": -3.15, "lower_mark_eV": -5.2, "upper_mark_eV": -1.5}, "O 2p": {"electrons_per_atom": 4.9, "centre_eV": -2.28, "lower_mark_eV": -4.7, "upper_mark_eV": -0.7}}, "shares_within_0.3_eV_of_the_valence_band_top_percent": {"O 2p": 81, "Bi 6s": 16, "In 5p": 1, "the rest": 2}, "shares_within_0.3_eV_of_the_conduction_band_bottom_percent": {"Bi 6p": 33, "O 2p": 23, "In 5s": 18, "In 5p": 9, "Bi 6s": 2, "the rest": 15}, "shares_of_the_highest_filled_state_percent": {"O 2p": 81, "Bi 6s": 17, "the rest": 1}, "shares_of_the_lowest_empty_state_percent": {"Bi 6p": 32, "O 2p": 21, "In 5s": 19, "In 5p": 10, "Bi 6s": 3, "the rest": 15}}, "ground_state": {"method": "r²SCAN", "program": "our DFT code", "energy_above_hull_meV_per_atom": 118, "magnetic_order": "none"}, "notes_on_the_results": {"notes": ["The remaining notes are on the crystal's structure and ground state.", "The ground state's band edges weren't searched for again with spin–orbit coupling, so its gap with that may be too wide.", "Without spin–orbit coupling, a wide gap in r²SCAN of an oxide of Bi is typically within about 10% of the measured edge of absorption."]}, "run_times": {"this_property": ["Our DFT code, r²SCAN single point with density of states (80 atoms, 3×3×3 k-mesh, 6×6×6 k-mesh for the density of states): 4.3 min on 16 vCPUs (Intel Xeon)."]}}